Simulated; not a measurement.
{"material": "amorphous Al₂O₃", "defect": "La in place of Al", "method": "These results are calculated by density functional theory, in the hybrid HSE06 unless a key names another functional. The film is modelled by 6 periodic cells, with no surface, which were chosen from 8 for a low energy and a wide gap. First the learned potential PET-MAD-S 1.6 quenched them from the melt at about 60 K/ps, with springs to keep hot anions from pairing. r²SCAN then aged each by keeping whichever of over 100 local disturbances lowered it, and r²SCAN+rVV10 relaxed it to zero stress. Plain r²SCAN then relaxed its atoms once more. Each site is a random Al atom of a cell. The film only relaxes about the defect, and isn't melted or annealed with it, so an impurity that was there during growth may be bonded otherwise. Our plane-wave PAW DFT code relaxed each charge at fixed volume and spin, first in r²SCAN (500 eV) from distorted starts and from the neighbouring charges' structures, and then in HSE06 (450 eV) from the best of those, at the k-point (¼, ¼, ¼), with Γ too for the band edges. Spin–orbit coupling and zero-point motion are left out. Charged cells have Kumagai and Oba's correction, and vertical levels that of Gake et al., both in our own code, with the film's dielectric constants from perturbation theory in r²SCAN, at Γ in one to three of its cells.", "known_error": "In our tests, mostly on vacancies, H and main-group guests in oxides and nitrides, a site's thermodynamic level in HSE06 moved by 0.05 eV in VASP at the same structures (root mean square), by 0.2 in a cell four times as large, and by 0.2 with 60% more starts, which moved a mean of six sites by 0.1. Most hardly moved, and a few by 1 eV or more. Those starts moved HSE06's vertical levels by 0.4 eV, and formation energies in both HSE06 and r²SCAN by 0.2, apart from two sites in Si₃N₄. Where we compared them, HSE06's gaps of such cells lay from about 1.5 eV under measured ones (SiO₂ and AlN) to about 1 over (Nb₂O₅), so whether a level near an edge is in a real film's gap isn't settled.", "check_against_measurements": "In HSE06, eleven vertical levels in amorphous oxides were 0.9 eV from measured absorption, photoemission and detrapping energies (root mean square), which misses our bar of 0.6, though an absorption also has the attraction that these leave out. The error in a change was 1.2 eV, against 2.1 for predicting none. HSE06's thermodynamic levels in two silicate glasses failed against redox potentials in melts: under 80% of pairs were in order, and changes were worse than predicting none. A melt compensates each charge and these cells don't, and the errors follow the defect's charge, by about 1 eV for each unit.", "definitions": "A level is the Fermi level at which two relaxed charges are equal in energy, whatever barrier lies between them. A vertical level keeps the atoms of its first charge, and has no attraction between electron and hole. Each method's edges are its own highest filled and lowest empty levels of the same cell with nothing added. They can be tail states, and they and the film's own traps can lie on the miscoordinated atoms that a fast quench leaves. U is the level at which a charge gains an electron less that at which it loses one. It is given only at sites where every carrier is on or beside the defect, and the spin on the La changes in both steps with no bond between anions made or broken, so its mean needn't be the difference of the mean levels. A carrier counts as spread if under about half of it lies in a sphere of 15 atoms' volume. So small a cell can't hold a shallow, hydrogen-like state. A state with no unpaired electron is spin-restricted. Each method has its own state of each charge, which is the lowest that it found, except that one with a spread carrier has to be 0.7 eV lower to count, and one with a carrier trapped elsewhere 0.5 eV. Charges that weren't tried can be lower, as the film itself can trap further carriers. A bond is any contact within 0.45 Å of the covalent radii's sum that no third atom bridges at over 80°. Formation energies have the Fermi level at the method's own valence edge, and exchange atoms with double hcp La and fcc Al. They leave out what the glass itself gained, where undoing the defect shows a gain. If the La held all the change, its formal valence would be the charge plus 3. An atom's spin or share is that in its Voronoi cell.", "charges_tried": ["+1", "0", "−1"], "site": "6 of 6", "place_angstrom": [9.87, 2.8, 3.22], "bonds_of_the_Al_that_was_there_in_r2scan": "O at 1.82, O at 1.83, O at 1.87, O at 1.90, O at 1.90 Å", "the_host_cells_atoms_by_number_of_bonds_in_r2scan": {"Al": {"4": 23, "5": 18, "6": 3}, "O": {"2": 2, "3": 60, "4": 4}}, "structure_before_relaxing_made_from_the_r2scan_host": {"lattice_angstrom": [[10.379, -0.126, -0.168], [-0.122, 10.994, 0.298], [-0.164, 0.294, 10.325]], "positions_angstrom": {"Al1": [9.37, 5.5, 9.98], "Al2": [4.65, 4.14, 8.92], "Al3": [6.24, 9.67, 0.53], "Al4": [5.31, 1.0, 8.33], "Al5": [2.15, 4.43, 6.67], "Al6": [9.16, 10.41, 7.39], "Al7": [10.15, 7.38, 1.06], "Al8": [6.72, 7.25, 6.27], "Al9": [5.57, 5.66, 3.26], "Al10": [0.75, 8.6, 6.04], "Al11": [1.83, 10.7, 7.97], "Al12": [3.55, 9.36, 9.43], "Al13": [1.16, 7.33, 8.89], "Al14": [2.05, 1.73, 5.33], "Al15": [7.47, 1.43, 6.8], "Al16": [10.28, 11.08, 3.56], "Al17": [8.65, 8.2, 3.78], "Al18": [3.04, 5.98, 4.01], "Al19": [3.95, 3.55, 1.84], "Al20": [4.0, 6.62, 7.93], "Al21": [2.92, 0.42, 2.65], "Al22": [7.67, 2.97, 0.29], "Al23": [0.22, 1.63, 0.87], "Al24": [8.01, 4.48, 5.14], "Al25": [8.55, 0.62, 9.44], "Al26": [1.61, 8.7, 3.57], "Al27": [1.1, 4.72, 2.21], "Al28": [7.91, 8.29, 9.04], "Al29": [7.86, 5.78, 2.03], "Al30": [0.35, 6.05, 4.68], "Al31": [4.38, 8.55, 2.34], "Al32": [7.7, 0.39, 2.15], "Al33": [0.78, 10.07, 10.88], "Al34": [10.03, 5.36, 7.37], "Al35": [4.69, 3.72, 5.64], "Al36": [6.99, 10.04, 4.84], "Al37": [2.98, 2.4, 10.17], "Al38": [3.97, 9.02, 6.15], "Al39": [5.11, 0.81, 4.88], "Al40": [5.52, 6.89, 0.17], "Al41": [7.06, 4.31, 7.69], "Al42": [6.58, 2.65, 3.2], "Al43": [0.52, 2.28, 8.1], "O44": [4.55, 5.19, 4.71], "O45": [7.18, 8.22, 4.81], "O46": [6.41, 8.48, 9.95], "O47": [0.77, 9.97, 4.61], "O48": [6.97, 5.53, 6.29], "O49": [1.69, 1.3, 7.05], "O50": [0.57, 3.09, 1.83], "O51": [8.92, 2.34, 10.09], "O52": [8.6, 4.95, 8.4], "O53": [5.81, 9.51, 2.21], "O54": [10.44, 4.52, 3.46], "O55": [5.61, 1.06, 6.58], "O56": [8.2, 3.13, 3.87], "O57": [7.76, 3.13, 6.46], "O58": [5.17, 9.98, 5.28], "O59": [2.89, 7.78, 8.69], "O60": [2.81, 4.63, 2.67], "O61": [3.76, 3.77, 0.11], "O62": [8.71, 7.18, 10.12], "O63": [7.9, 10.87, 6.22], "O64": [0.64, 3.85, 7.33], "O65": [8.39, 4.48, 0.94], "O66": [7.63, 10.67, 0.83], "O67": [3.2, 5.08, 7.87], "O68": [5.5, 3.97, 2.48], "O69": [1.29, 2.3, 9.73], "O70": [0.74, 8.18, -0.24], "O71": [4.92, 7.58, 6.72], "O72": [1.93, 5.6, 5.42], "O73": [5.42, 2.56, 4.56], "O74": [4.33, 7.06, 3.25], "O75": [9.32, 1.2, 2.35], "O76": [6.41, 3.8, 9.38], "O77": [3.05, 9.62, 2.83], "O78": [6.94, 1.99, 1.59], "O79": [3.31, 0.85, 4.36], "O80": [7.06, 1.18, 8.53], "O81": [4.19, 8.06, 0.6], "O82": [9.46, 1.14, 7.66], "O83": [2.98, 3.16, 5.77], "O84": [8.5, 10.0, 3.59], "O85": [2.47, 8.45, 5.41], "O86": [6.21, 6.28, 1.62], "O87": [0.34, 5.85, 1.19], "O88": [2.14, 10.47, 9.74], "O89": [10.05, 7.63, 4.68], "O90": [1.61, 6.89, 3.4], "O91": [10.93, 8.78, 1.91], "O92": [3.58, 1.74, 1.61], "O93": [5.32, 3.91, 7.24], "O94": [10.02, 11.2, 10.48], "O95": [4.12, 2.17, 8.88], "O96": [3.39, 10.0, 7.56], "O97": [0.5, 5.73, 9.14], "O98": [4.87, 10.58, 9.69], "O99": [1.16, 11.48, 2.37], "O100": [6.63, 0.63, 3.67], "O101": [5.1, 6.08, 9.18], "O102": [7.79, 7.94, 7.4], "O103": [0.53, 7.24, 7.24], "O104": [0.4, 9.88, 7.29], "O105": [7.31, 5.49, 3.72], "O106": [0.53, 1.77, 4.43], "O107": [8.49, 9.93, 8.92], "O108": [8.81, 7.24, 2.33], "O109": [9.52, 5.26, 5.68], "La110": [9.87, 2.8, 3.22]}}, "gap_in_hse06_ev": 5.28, "gap_in_r2scan_ev": 4.16, "levels": [{"charges": "+1/0", "above_valence_edge_in_hse06_ev": 0.48, "below_conduction_edge_in_hse06_ev": 4.8, "above_valence_edge_in_r2scan_ev": -0.26, "notes_on_hse06": ["Here a carrier lies mainly on the film's atoms beyond the defect's first neighbours at charge +1, in a trap that the film has anyway or that the defect made."]}, {"charges": "0/−1", "above_valence_edge_in_hse06_ev": 5.26, "below_conduction_edge_in_hse06_ev": 0.02, "above_valence_edge_in_r2scan_ev": 4.32, "notes_on_hse06": ["Here a carrier lies mainly on the film's atoms beyond the defect's first neighbours at charge −1, in a trap that the film has anyway or that the defect made."]}], "states_in_hse06": [{"charge": "+1", "unpaired_electrons": 1, "carriers": "some trapped elsewhere in the film", "lowest_of_the_charges_tried_at_fermi_levels": "below 0.48 eV", "formation_energy_in_r2scan_ev": 0.76, "correction_included_in_hse06_ev": 0.55, "bonds_of_the_added_La": "O at 2.21, O at 2.27, O at 2.29, O at 2.37, O at 2.46, O at 2.69 Å", "atoms_with_most_spin": [{"atom": "O97", "spin": 0.56, "from_the_added_atom_angstrom": 5.6, "bonds": "Al at 1.79, Al at 1.86, Al at 2.28 Å"}, {"atom": "O87", "spin": 0.36, "from_the_added_atom_angstrom": 4.3, "bonds": "Al at 1.73, Al at 1.79, Al at 1.96 Å"}], "other_minima": [{"uncorrected_energy_over_this_in_hse06_ev": 0.37, "unpaired_electrons": 1}], "unpaired_electrons_tried_in_either_method": [1], "starts": {"HSE06": 3, "r²SCAN": 9}, "largest_force_ev_per_angstrom": 0.037, "relaxed_positions_of_atoms_that_moved_over_0.15_angstrom": {"Al1": [9.24, 5.49, 9.89], "Al7": [10.04, 7.45, 0.89], "Al14": [2.17, 1.5, 5.49], "Al16": [10.28, 10.91, 3.59], "Al24": [7.77, 4.6, 5.13], "Al26": [1.63, 8.75, 3.29], "Al27": [1.08, 4.79, 2.01], "Al30": [0.29, 6.15, 4.54], "Al33": [0.72, 10.05, 10.7], "Al34": [9.94, 5.23, 7.15], "Al42": [6.34, 2.6, 3.15], "O47": [0.78, 9.69, 4.48], "O49": [1.77, 1.22, 7.21], "O50": [0.72, 3.13, 1.8], "O54": [10.2, 5.06, 3.0], "O56": [7.74, 3.28, 3.93], "O60": [2.74, 4.75, 2.6], "O70": [0.55, 8.22, -0.47], "O72": [1.77, 5.38, 5.23], "O73": [5.2, 2.49, 4.5], "O79": [3.33, 0.69, 4.42], "O85": [2.51, 8.31, 5.71], "O87": [0.43, 5.97, 0.93], "O89": [9.85, 7.54, 4.8], "O90": [1.63, 7.03, 3.47], "O91": [10.97, 8.75, 1.69], "O97": [0.57, 5.69, 9.34], "O103": [0.48, 6.96, 7.22], "O105": [7.26, 5.7, 3.74], "O106": [0.63, 1.23, 4.75], "O109": [9.49, 4.99, 5.45], "La110": [9.91, 2.92, 3.78]}}, {"charge": "0", "unpaired_electrons": 0, "lowest_of_the_charges_tried_at_fermi_levels": "above 0.48 eV and below 5.26 eV", "formation_energy_in_r2scan_ev": 0.5, "bonds_of_the_added_La": "O at 2.21, O at 2.27, O at 2.27, O at 2.40, O at 2.47, O at 2.73 Å", "unpaired_electrons_tried_in_either_method": [0], "starts": {"HSE06": 1, "r²SCAN": 8}, "largest_force_ev_per_angstrom": 0.016, "relaxed_positions_of_atoms_that_moved_over_0.15_angstrom": {"Al7": [10.07, 7.42, 0.89], "Al11": [1.84, 10.55, 7.97], "Al14": [2.19, 1.5, 5.51], "Al24": [7.79, 4.63, 5.16], "Al26": [1.64, 8.74, 3.3], "Al27": [1.03, 4.84, 2.06], "Al33": [0.71, 10.03, 10.68], "Al34": [10.01, 5.24, 7.28], "Al42": [6.36, 2.63, 3.16], "O47": [0.77, 9.71, 4.45], "O49": [1.81, 1.21, 7.22], "O54": [10.16, 5.07, 3.1], "O56": [7.75, 3.3, 3.95], "O60": [2.72, 4.75, 2.62], "O70": [0.56, 8.21, -0.51], "O72": [1.78, 5.36, 5.24], "O73": [5.22, 2.5, 4.51], "O79": [3.35, 0.69, 4.41], "O85": [2.53, 8.39, 5.62], "O87": [0.44, 5.98, 0.95], "O89": [9.84, 7.57, 4.75], "O90": [1.63, 7.02, 3.5], "O91": [11.01, 8.73, 1.68], "O102": [7.84, 8.08, 7.32], "O103": [0.54, 7.09, 7.09], "O105": [7.28, 5.71, 3.75], "O106": [0.65, 1.23, 4.77], "O108": [8.78, 7.36, 2.2], "O109": [9.5, 5.04, 5.54], "La110": [9.93, 2.94, 3.85]}}, {"charge": "−1", "unpaired_electrons": 1, "carriers": "some trapped elsewhere in the film", "lowest_of_the_charges_tried_at_fermi_levels": "above 5.26 eV", "formation_energy_in_r2scan_ev": 4.83, "correction_included_in_hse06_ev": -0.04, "bonds_of_the_added_La": "O at 2.23, O at 2.26, O at 2.30, O at 2.45, O at 2.46, O at 2.69 Å", "atoms_with_most_spin": [{"atom": "Al14", "spin": 0.32, "from_the_added_atom_angstrom": 3.5, "bonds": "O at 1.76, O at 1.83, O at 1.85, O at 1.87 Å"}, {"atom": "Al11", "spin": 0.22, "from_the_added_atom_angstrom": 5.4, "bonds": "O at 1.74, O at 1.83, O at 1.86, O at 1.86 Å"}], "other_minima": [{"uncorrected_energy_over_this_in_hse06_ev": 0.21, "unpaired_electrons": 1}], "unpaired_electrons_tried_in_either_method": [1], "starts": {"HSE06": 3, "r²SCAN": 8}, "largest_force_ev_per_angstrom": 0.017, "relaxed_positions_of_atoms_that_moved_over_0.15_angstrom": {"Al7": [10.05, 7.42, 0.87], "Al11": [2.01, 10.6, 7.8], "Al13": [1.11, 7.29, 8.73], "Al14": [2.29, 1.3, 5.58], "Al16": [10.36, 10.95, 3.61], "Al24": [7.8, 4.59, 5.15], "Al26": [1.64, 8.75, 3.21], "Al27": [1.02, 4.84, 2.06], "Al33": [0.69, 10.02, 10.56], "Al38": [4.07, 9.06, 6.29], "Al42": [6.42, 2.63, 3.18], "O47": [0.82, 9.68, 4.42], "O49": [1.72, 1.29, 7.36], "O50": [0.7, 3.16, 1.88], "O53": [5.91, 9.37, 2.26], "O54": [10.18, 5.09, 3.12], "O56": [7.85, 3.28, 3.93], "O60": [2.73, 4.77, 2.58], "O62": [8.58, 7.14, 10.05], "O67": [3.15, 5.1, 7.72], "O70": [0.5, 8.18, -0.55], "O72": [1.77, 5.28, 5.21], "O79": [3.46, 0.81, 4.23], "O83": [2.97, 2.98, 5.82], "O85": [2.56, 8.42, 5.81], "O87": [0.42, 5.99, 0.96], "O89": [9.85, 7.59, 4.77], "O90": [1.67, 7.06, 3.58], "O91": [11.02, 8.73, 1.6], "O96": [3.73, 9.98, 7.8], "O98": [4.84, 10.66, 9.95], "O103": [0.55, 7.06, 7.05], "O105": [7.27, 5.68, 3.74], "O106": [0.71, 1.19, 4.79], "O108": [8.78, 7.37, 2.22], "O109": [9.49, 5.04, 5.55], "La110": [10.05, 2.95, 3.95]}}]}